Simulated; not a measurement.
{"guest": "Pt", "face": "RuAl(100)", "about": "Pt in place of Al, from the face inwards. That bears on whether it gathers at the face of a growing film of RuAl, or is buried in it. The face was cut from the crystal with a = 2.99 Å, with Al outermost.", "method": "Plane-wave PAW DFT in VASP 6.6.1, with its usual datasets at 450 eV. rev-vdW-DF2 made the structures, from the proposals of the learned potential PET-MAD. RPBE, BEEF-vdW and r²SCAN+rVV10 are single points on those, with all lengths scaled to each one's own lattice. The face is an ideal one, in a small cell with no other defect, and energies are electronic unless they say otherwise. The slab is Al40Ru32, 11.8 Å thick with its lowest 24 atoms held, in a cell of 0.72 nm² by 25.5 Å. Its k-mesh is 3×3 for structures and 4×4 shifted for energies, which are extrapolated from a Gaussian smearing of 0.2 eV, and have a dipole correction. The slab's runs have no spin, and each state was tested for a magnet from one start in rev-vdW-DF2. Against rev-vdW-DF2's, lengths are +1.0% in RPBE, +0.6% in BEEF-vdW, -0.4% in r²SCAN+rVV10. The guest is counted from solid Pt, and the atom that it replaces from solid Al, which needn't be in equilibrium with this compound.", "search": "One Al atom was replaced in each of 3 of its planes. At each site, PET-MAD relaxed 32 starts up to 1.5 Å off the site, and DFT the lowest one or two that stayed within 2.4 Å of it and left the other atoms on theirs. Any structure in which whole planes of the film had slid was set aside, even if lower, since these values are for the unfaulted film. The guest may be lower between the atoms, on top of the face, or where a neighbour has filled the site, none of which is sought here, and nor is any barrier.", "known_errors": ["Our check against measurements, mostly quoted ones, had only lone atoms in pure metals, with no halogen and only two on a lattice site. It added the interstitials' zero-point energies. For the deepest H's energy against the enthalpy of solution in the bulk, in 14 cases (H), rev-vdW-DF2 was off by a mean 0.11 eV (24% of their mean size), and by 21% in the changes between them, which met our mark. The first figure is 42% in RPBE, 52% in BEEF-vdW and 23% in r²SCAN+rVV10. For the face's state against the deepest, beside the enthalpy of segregation, in 15 cases (C, S, Si and H), rev-vdW-DF2 was off by a mean 0.29 eV (23% of their mean size), and by 56% in the changes between them, which missed our mark. The first figure is 25% in RPBE, 25% in BEEF-vdW and 30% in r²SCAN+rVV10. Those on a lattice site were off by 0.70 eV (50%) and 0.75 eV (79%), against measurements that we had marked beforehand as weak.", "In random samples, the differences between a case's states and tops moved by a mean 0.01 eV (1% of their mean size) and at most 0.10 eV, in 174 cases, with two more k-points each way in rev-vdW-DF2. Lone atoms' formation energies then moved by a mean 0.01 eV (1% of their mean size) and at most 0.14 eV, in 171 cases. The Bader charges' grid wasn't tested.", "Our DFT code, a second code with its own datasets, differed on the energies between states and tops by a mean 0.02 eV (1% of their mean size) and at most 0.14 eV, in 122 cases, and in r²SCAN+rVV10 by a mean 0.02 eV (1% of their mean size) and at most 0.15 eV, in 122 cases. It didn't repeat the formation energies.", "On lattice sites, a larger slab moved those differences in rev-vdW-DF2 by a mean 0.11 eV (13% of their mean size) and at most 0.53 eV, in 18 cases, and the formation energies by a mean 0.09 eV (5% of their mean size) and at most 0.59 eV, in 20 cases.", "Between the atoms, a larger slab moved those differences in rev-vdW-DF2 by a mean 0.08 eV (4% of their mean size) and at most 0.37 eV, in 9 cases, and the formation energies by a mean 0.05 eV (4% of their mean size) and at most 0.20 eV, in 9 cases.", "With three times the starts, on the same potential, 1 of 119 states and 1 of 15 tops were new or over 0.05 eV lower."], "sites": [{"site_under_the_outermost_atoms_Å": 0.0, "the_guest_lies": "in the site", "formation_energy_eV": {"rev-vdW-DF2": 1.21, "RPBE": 1.05, "BEEF-vdW": 1.04, "r²SCAN+rVV10": 1.5, "range": "0.46 eV, 38% of their mean size", "signs": "agree"}, "energy_over_that_at_5.8_Å_eV": {"rev-vdW-DF2": -0.63, "RPBE": -0.73, "BEEF-vdW": -0.89, "r²SCAN+rVV10": -0.51, "range": "0.38 eV, 55% of their mean size", "signs": "agree"}, "in_rev-vdW-DF2": {"move_off_the_site_Å": 0.35, "height_over_the_clean_face's_outermost_atoms_Å": 0.35, "nearest_neighbours_Å": {"Ru": [2.69, 2.69, 2.69, 2.69], "Al": [2.86, 2.86, 2.86, 2.87, 3.2]}, "bader_charge_e": -0.93, "largest_move_of_a_film_atom_Å": 0.16, "it_and_its_neighbours_Å": "Pt 0.00 0.00 0.35; Ru 0.00 2.09 -1.36; Ru 2.09 0.00 -1.35; Ru 0.00 -2.09 -1.35; Ru -2.09 0.00 -1.35; Al 2.01 2.01 0.07; Al 2.01 -2.02 0.07; Al -2.02 2.01 0.07; Al -2.02 -2.02 0.07; Al 0.00 0.00 -2.86"}}, {"site_under_the_outermost_atoms_Å": 2.8, "the_guest_lies": "in the site", "formation_energy_eV": {"rev-vdW-DF2": 1.63, "RPBE": 1.59, "BEEF-vdW": 1.72, "r²SCAN+rVV10": 1.83, "range": "0.24 eV, 14% of their mean size", "signs": "agree"}, "energy_over_that_at_5.8_Å_eV": {"rev-vdW-DF2": -0.21, "RPBE": -0.19, "BEEF-vdW": -0.21, "r²SCAN+rVV10": -0.17, "range": "0.04 eV, 21% of their mean size", "signs": "agree"}, "in_rev-vdW-DF2": {"move_off_the_site_Å": 0.02, "height_over_the_clean_face's_outermost_atoms_Å": -2.79, "nearest_neighbours_Å": {"Ru": [2.62, 2.62, 2.62, 2.62, 2.65, 2.65, 2.65, 2.65], "Al": [2.82, 2.98, 2.99, 2.99, 2.99, 2.99]}, "bader_charge_e": -0.66, "largest_move_of_a_film_atom_Å": 0.05, "it_and_its_neighbours_Å": "Pt 0.00 0.00 -2.79; Ru -2.14 0.00 -4.30; Ru 2.14 0.00 -4.30; Ru 0.00 2.14 -4.30; Ru 0.00 -2.14 -4.30; Ru 0.00 -2.13 -1.21; Ru -2.13 0.00 -1.21; Ru 0.00 2.13 -1.21; Ru 2.13 0.00 -1.21; Al 0.00 0.00 0.03; Al 0.00 0.00 -5.77; Al 2.11 2.11 -2.80; Al 2.11 -2.11 -2.80; Al -2.11 -2.11 -2.80; Al -2.11 2.11 -2.80"}}, {"site_under_the_outermost_atoms_Å": 5.8, "the_guest_lies": "in the site", "formation_energy_eV": {"rev-vdW-DF2": 1.84, "RPBE": 1.78, "BEEF-vdW": 1.93, "r²SCAN+rVV10": 2.0, "range": "0.22 eV, 12% of their mean size", "signs": "agree"}, "in_rev-vdW-DF2": {"move_off_the_site_Å": 0.03, "height_over_the_clean_face's_outermost_atoms_Å": -5.77, "nearest_neighbours_Å": {"Ru": [2.61, 2.61, 2.61, 2.61, 2.61, 2.61, 2.61, 2.61], "Al": [2.97, 3.0, 3.0, 3.0, 3.0, 3.01]}, "bader_charge_e": -0.58, "largest_move_of_a_film_atom_Å": 0.07, "it_and_its_neighbours_Å": "Pt 0.00 0.00 -5.77; Ru 2.12 0.00 -7.29; Ru 0.00 -2.12 -7.29; Ru 0.00 2.13 -7.29; Ru -2.13 0.00 -7.29; Ru 0.00 2.13 -4.26; Ru -2.13 0.00 -4.26; Ru 0.00 -2.13 -4.26; Ru 2.13 0.00 -4.26; Al 0.00 0.00 -2.80; Al -2.12 2.12 -5.77; Al 2.12 2.12 -5.77; Al -2.12 -2.12 -5.77; Al 2.12 -2.12 -5.78; Al 0.00 0.00 -8.78"}}], "run_times": ["rev-vdW-DF2 single points on a crystal at several volumes in VASP, 3 runs (1 to 2 atoms): 353 to 379 s each on 16 vCPUs (AMD EPYC, Intel Xeon).", "RPBE single points on a crystal at several volumes in VASP, 3 runs (1 to 2 atoms): 19 to 29 s each on 16 vCPUs (AMD EPYC).", "BEEF-vdW single points on a crystal at several volumes in VASP, 3 runs (1 to 2 atoms): 347 to 467 s each on 16 vCPUs (AMD EPYC).", "r²SCAN+rVV10 single points on a crystal at several volumes in VASP, 3 runs (1 to 2 atoms): 96 to 132 s each on 16 vCPUs (AMD EPYC).", "a search with the learned potential PET-MAD, 4 runs (72 atoms): 42 to 69 s each on 16 vCPUs (AMD EPYC, Intel Xeon).", "rev-vdW-DF2 relaxation of a slab in VASP, with the learned potential PET-MAD choosing the steps, 5 runs (72 atoms): 925 to 1,344 s each on 16 vCPUs (AMD EPYC, Intel Xeon).", "rev-vdW-DF2 single point on a slab in VASP, with Bader's charges by critic2, 4 runs (72 atoms): 541 to 931 s each on 16 vCPUs (AMD EPYC).", "RPBE, BEEF-vdW and r²SCAN+rVV10 single points on a slab in VASP, 4 runs (72 atoms): 2,734 to 4,531 s each on 16 vCPUs (AMD EPYC, Intel Xeon).", "rev-vdW-DF2 test for spin in VASP, 4 runs (72 atoms): 2,026 to 2,132 s each on 16 vCPUs (AMD EPYC)."]}